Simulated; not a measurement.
{"formula": "Ba4Mn3O10", "space_group": "Cmce", "property": "barrier to an ion's migration", "of": {"ion": "O", "charge": -2, "mechanism": "vacancy", "path": "the easiest that leads in all three directions"}, "method": {"name": "r²SCAN+U (U = 1.7 eV on Mn) in a supercell, on paths from nudged elastic bands in the learned potential PET-OMat", "program": "The DFT code, with UPET 0.3.1 and ASE 3.30 for the paths", "known_error": ""}, "notes": ["The barrier is the least energy, above the lowest form of one isolated vacancy, at which the hops that were found join into one network in three directions. The energy to make the vacancy, its binding to other defects, and zero-point motion are left out.", "The supercell has 102 atoms and repeats every 10.8 Å, with the crystal's lattice held. The vacancy is made by removing O²⁻, against a uniform background charge, so no polaron goes with it.", "The potential's own figures and the size corrections come from structures that the learned potential PET-OMat relaxed and DFT didn't. The potential was trained on PBE, and has no notion of charge.", "Each energy has its own size correction, for the strain between the defect and its periodic copies, which the potential finds in a cell of 306 atoms.", "An element's sites are numbered in the order in which the structure lists them.", "The search follows a limited number of forms and hops, and can miss a lower path.", "Fixed settings of the search for hops, unless a run says otherwise: BFGS relaxes the defect's forms to 0.015 eV/Å or for 150 steps, whichever comes first. Each hop is first relaxed halfway along, in up to 5 of the roomiest ways past the atoms in between. Only hops that may bear on a barrier, and a few more, get a band, by one of those ways. Another way gets one only if its middle lies below that band's top, so a lower way can be missed. A band starts with 5 to 9 images between its ends, and has springs of 1 eV/Å² and the improved tangent. FIRE moves it to 0.3 eV/Å or for 25 steps, and then, with its top image climbing and looser limits for the others, to 0.04 eV/Å or for 80 steps. A band that passes a resting place is split there. A top image that hasn't settled is then moved on its own, by BFGS. A hop is given up if its ends relax to other places, if over 0.12 eV/Å is left on its top image, or if an atom jumps over 2.2 Å between images. In a larger cell BFGS relaxes each form and saddle to 0.01 eV/Å or for 110 steps, with a saddle kept from moving along its unstable mode, or along its band if none is found. It counts as lost there if its fastest atom's distance to one of its 4 nearest neighbours changes by over 0.3 Å. Any band still running 120 minutes into the search is stopped, and so is any relaxation at 180 minutes.", "Fixed settings of the denser bands in PET-OMat: up to 12 hops that still have no saddle, and may decide the easiest path or the barrier that was asked for, get such bands from two starts, and keep the lower. Those have 7 to 35 images between their ends, whatever number the run has set, and springs of 5 eV/Å². FIRE moves them whole for up to 250 steps, and only then do their top images climb, by BFGS. They are given up 220 minutes into the search, and in this potential the search's other two limits on time are 180 minutes longer than usual.", "Fixed settings of DFT's correction of a hop: it takes up to 10 quasi-Newton steps, which start from the potential's force constants and move no atom over 0.2 Å. They end once the next is predicted to change the energy by under 0.02 eV, or 0.06 after the last that is allowed, and that change is added. A saddle whose first forces reach 0.15 eV/Å (rms) is also tested by a step off it, if any step is left.", "The remaining notes are on the crystal's structure and ground state.", "In our tests on oxides, the gap in r²SCAN with a U missed measured ones by 0.5 eV on average, and was about as often too wide as too narrow.", "r²SCAN+U can choose the wrong magnetic order, or give one to a crystal that really has none."], "caution": "Some of these results are doubtful; see the notes after them.", "structure": {"cell": {"a": 5.692, "b": 13.131, "c": 12.782}, "sites": [["Ba", "8f", 0, 0.0385, 0.3587], ["Ba", "8f", 0, 0.2442, 0.111], ["Mn", "4a", 0, 0, 0], ["Mn", "8f", 0, 0.1239, 0.8472], ["O", "8e", 0.25, 0.383, 0.25], ["O", "8f", 0, 0.0331, 0.1447], ["O", "8f", 0, 0.2384, 0.3535], ["O", "16g", 0.2193, 0.1027, 0.9619]], "relaxed_in": "r²SCAN+U (U = 1.7 eV on Mn)", "starting_structure": "a calculated one from the Materials Project"}, "values": {"barrier_in_all_three_directions_eV": 2.6, "hops_calculated_in_DFT": [{"between": "O4 and O4", "length_Å": 2.87, "direction": "in the bc plane", "saddle_above_the_lowest_form_eV": 2.01}, {"between": "O3 and O4", "length_Å": 3.36, "saddle_above_the_lowest_form_eV": 2.6}, {"between": "O3 and O2", "length_Å": 3.79, "direction": "along ⟨011⟩", "saddle_above_the_lowest_form_eV": 2.73}], "energy_above_the_lowest_form_eV": {"O3": 0.0, "O1": 0.25}, "neighbours_of_the_moving_ion": {"at_the_limiting_saddle": "3 Ba at 2.42 to 2.46 Å and 3 Mn at 3.16 to 3.54 Å", "nearest_other_atom_there": "O at 2.88 Å", "nearest_Ba_there_had_they_not_moved": "2.34 to 2.40 Å", "nearest_Ba_when_it_is_on_its_lattice_site": "4 at 2.73 to 2.94 Å"}, "size_correction_in_the_barrier_eV": 0.05, "by_the_learned_potential_alone": {"barrier_in_all_three_directions_eV": 2.26, "energies_along_the_limiting_hop_without_size_correction_eV": [0.0, 0.57, 1.74, 2.21, 1.76, 0.81, 0.58], "limiting_hop_bows_by_Å": 0.2}}, "ground_state": {"method": "r²SCAN+U", "program": "dft", "energy_above_hull_meV_per_atom": 0, "magnetic_order": "antiferromagnetic"}, "notes_on_the_results": {"notes": ["As the potential relaxes it, without DFT, the vacancy is lowest at O3. It is 0.24 eV higher at O1, 0.64 eV higher at O4 and 0.75 eV higher at O2.", "The path also needs 2 other kinds of hop, with lower saddles, which this calculation left to the potential.", "The supercell's net moment is 0.0 μB with the vacancy at rest, and 0.0 at the saddle. Each was started from one pattern of spins, and other states of the spins or orbitals, which weren't searched, could shift the barrier.", "On the potential's vacancy and saddle, r²SCAN+U found forces of 0.45 eV/Å (rms). Relaxing them in r²SCAN+U moved atoms by up to 0.22 Å. That took 5 steps for the vacancy and 4 steps for the saddle.", "Of 24 candidate hops, the potential has a finished band for 12. With no correction for the cell's size, it has the limiting hop's top at 2.21 eV. The lowest hops that this calculation left to the potential are one from O3 to O1, of 2.72 Å, with its top at 0.69 eV; one from O4 to O4, of 2.50 Å along a, at 1.15 eV; one from O3 to O4, of 2.80 Å, at 1.49 eV. Those with no finished band include one from O3 to O2, of 3.92 Å, whose roughly relaxed middle lies at 2.76 eV.", "The easiest path, which crosses the crystal along a, takes 0.59 eV, by a calculation that rests partly on structures which only the potential relaxed.", "To the potential this lattice is squeezed, with a mean pressure of 4.7 GPa, which can shift its own values. PET-OMat learned the oxides and fluorides of Mn with a Hubbard U. PET-OMat takes no spins as input, and learned mostly from parallel ones.", "In the supercell the potential has 0.69 eV for the saddle that limits its own easiest path, and on the same structures, with no atom moved, a second potential, MACE-MPA-0, has 0.45 eV.", "The remaining notes are on the crystal's structure and ground state.", "In rougher runs, whose k-points may differ, another magnetic order lies only 2.0 meV per Mn above the one that is given, and has a gap in r²SCAN+U that is about 0.3 eV narrower."]}, "run_times": {"this_property": ["The learned potential PET-OMat, relaxations and nudged elastic bands for a vacancy's hops, then single points of the smaller cell in MACE-MPA-0 (101 atoms, at least 12 paths, minima and saddles relaxed again with 305 atoms): 17 min on 16 vCPUs (AMD EPYC).", "The learned potential PET-OMat, finite-difference Hessian to precondition DFT's steps, 5 runs (101 atoms): 74 s to 1.8 min each on 4 vCPUs (AMD EPYC), summing to 7.4 min.", "r²SCAN+U single point, 29 runs (101 atoms, 1 k-point, spin-polarised, charged cell): 21 to 73 s each on 16 vCPUs (AMD EPYC), summing to 16 min.", "Together these used 9.3 vCPU-hours."]}}